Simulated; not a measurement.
{"formula": "Rb2Pd2Hg", "space_group": "R-3m", "property": "plasma frequency and Fermi velocity", "method": {"name": "r²SCAN+rVV10", "program": "The DFT code and BoltzTraP2 26.3.1", "known_error": "In our tests on 28 metals, its plasma frequencies missed the measured ones by 13% in the median and were mostly too high, most of all in the magnets Fe and FeSn, at 1.7 and 2.6 times the measured."}, "notes": ["BoltzTraP2 interpolated the bands from 306 irreducible k-points. The sums over the Fermi surface are at 300 K, without spin–orbit coupling. The plasma frequency is Drude's, unscreened. All electrons are taken to have one mean free path λ, which isn't calculated. Correlations that make electrons heavier are left out.", "These are the figures of the magnetic order that is given, and can change much with that order."], "caution": "The crystal's structure or ground state is in some doubt; see the notes after the results.", "structure": {"cell": {"a": 4.678, "c": 30.668}, "sites": [["Rb", "6c", 0, 0, 0.4238], ["Pd", "6c", 0, 0, 0.3231], ["Hg", "3a", 0, 0, 0]], "relaxed_in": "r²SCAN+rVV10", "starting_structure": "a calculated one from the Alexandria database"}, "values": {"plasma_frequency_eV": 4.11, "rms_fermi_velocity_1e5_m_per_s": 7.76, "resistivity_times_mean_free_path_1e-16_ohm_m2": 24.0, "lowest_plasma_frequency_eV": 2.69, "highest_plasma_frequency_eV": 4.66, "resistivity_times_mean_free_path_along_best_axis_1e-16_ohm_m2": 19.4, "resistivity_times_mean_free_path_along_worst_axis_1e-16_ohm_m2": 46.0, "spin_polarisation_of_current_percent": -12}, "ground_state": {"method": "r²SCAN+rVV10", "program": "dft", "energy_above_hull_meV_per_atom": 9, "magnetic_order": "ferromagnetic", "kind_of_order_is_decided_in_this_method": false}, "notes_on_the_results": {"notes": ["The plasma frequency is 4.66 eV in the ab plane and 2.69 along c, with a root mean square of 4.11.", "The resistivity times λ is 19.4 × 10⁻¹⁶ Ω m² in the ab plane and 46.0 along c, with a harmonic mean of 24.0.", "The mean plasma frequency is 2.73 eV for the majority spin and 3.08 eV for the minority spin, which add in squares. In these sums the two spins have 0.20 and 0.21 states per eV and atom, with root-mean-square velocities of 7.41 and 8.08 × 10⁵ m/s. With one relaxation time, the current's spin polarisation is 12%, in favour of the minority spin.", "The remaining notes are on the crystal's structure and ground state.", "The magnetic order is undecided, since a rougher run with opposed spins, which are slight within the atomic spheres, ended near or below parallel spins and wasn't followed up. DFT often gives a metal weak moments that the real one lacks, so this one's may not be real."]}, "run_times": {"this_property": ["r²SCAN+rVV10 single point with band energies, 5 runs (5 atoms, 578 k-points, spin-polarised): from 7 s (bands at 50 k-points) to 15 s (bands at 320 k-points) on 16 vCPUs (AMD EPYC), summing to 60 s.", "BoltzTraP2, band interpolation and Boltzmann transport, 3 runs (5 atoms, 4 bands): from 7 s (132 irreducible k-points) to 14 s (306 irreducible k-points) on 4 vCPUs (AMD EPYC), summing to 33 s.", "Together these used 18 vCPU-minutes."]}}